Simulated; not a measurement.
{"film": "amorphous In–Ga–Zn oxide (In:Ga:Zn = 4:2:3)", "defect": "none", "method": "Plane-wave PAW DFT in VASP 6.6.1, with the potentials In_d, Ga_d_GW, Zn, O and H, at 450 eV, in a periodic amorphous cell of about 72 metal atoms, made self-consistent at the one k-point (¼, ¼, ¼). Each run begins with a rough one in PBEsol, which in a charged cell gives a BRMIX warning, as it starts from neutral atoms. Every run is a single point at a structure that r²SCAN relaxed in our DFT code, in a cell that a learned potential had quenched. The O K edge is the absorption of X-rays by one O's 1s electron, in the dipole approximation, as the mean of three polarisations. The cell is made self-consistent, without spin, with a whole 1s electron or half of one taken from that O and from the cell, in the meta-GGA r²SCAN or LAK. With that density held, the empty levels are found at four special k-points. A line's energy is its level, plus the cost in total energy of the whole hole in the same functional, plus one constant for each method, which puts crystalline ZnO's highest peak at 537.6 eV, the median of seven published spectra, which span 1.1 eV. Lines are Gaussians, 1 eV wide at half height, and there are no vibrations or excitations of a second electron. Everything is for 528 to 548 eV. The edge is where the cross-section first reaches 0.25 Mb, the mean energy is weighted by it, and a peak is a maximum that stands out by 3% of the highest. An initial-state shift is the depth of r²SCAN's 1s level with no hole, less the mean in the perfect cell. The O were drawn at random. In, Ga and Zn count as bonded to O within 2.65, 2.35 and 2.5 Å, and to H within 2.45, 2.2 and 2.25, and H to O within 1.3.", "film's_making": "The film is modelled by 6 cubic, periodic and stoichiometric cells of 168 atoms, with no surface and no hydrogen of their own. A learned potential cooled each from a melt, at 10 K/ps from 1,900 to 700 K, at no pressure. 2 more of this film's cells were dropped for beginning to crystallise. r²SCAN relaxed the cells to zero pressure, though a cube keeps a shear stress of about 1 GPa, and aged them: it put a vacancy (neutral, and +2) or a proton at each O, or a hydride beside each metal atom, relaxed, undid that and relaxed again, and kept any form that was over 0.04 eV lower with no O–O or metal–metal bond. A wider search can still find lower ones. A sputtered or ALD film isn't made so, and its structure may differ.", "known_errors": "At three sites in r²SCAN with a whole hole, a 3×3×3 mesh in place of the four k-points changed the cross-section by 1% on average, and moved the edge and peaks by at most 0.1 eV, though a faint peak can come or go. No larger cell was tried, and no second code has repeated a spectrum.", "lab_check": "Six measured peaks of crystalline β-Ga₂O₃, In₂O₃ and Mg(OH)₂ were compared with our nearest ones. On the scale that we had fixed beforehand, from the highest peaks of ZnO and MgO, r²SCAN's with a whole hole were 1.0 eV off on average, or 30% of the peaks' spacing, which misses our bar of 15%. That matched different peaks of MgO, so after seeing the spectra we set the scale here on ZnO alone. On it the miss is 0.5 eV (15%) with a whole hole in either functional, which is no fresh test. Half a hole does as well on the oxides, but gives no separate first peak in the hydroxide. The heights weren't checked, and we found no measured spectrum of a film like these or of a defect.", "series": "O K edges: perfect cells of amorphous In–Ga–Zn oxide (In:Ga:Zn = 4:2:3)", "cell": {"name": "cell 3", "atoms": "In32 Ga16 Zn24 O96", "side_Å": 13.0, "film's_density_g/cm³": 6.04}, "atoms": [{"O": "atom 79", "neighbours_(and_how_many_O_each_metal_has)": "Ga at 1.84 Å (4 O), Ga at 1.84 Å (4 O), Zn at 1.99 Å (4 O)", "initial-state_shift_in_r²SCAN_eV": 0.44, "cross-section_in_Mb_at_every_0.5_eV_from_528_eV": {"r²SCAN, whole hole": "0.00 0.00 0.00 0.00 0.00 0.00 0.01 0.02 0.05 0.15 0.37 0.58 0.77 0.93 1.00 1.11 1.28 1.22 1.05 0.98 0.91 0.74 0.63 0.61 0.55 0.45 0.36 0.32 0.32 0.34 0.37 0.39 0.38 0.37 0.34 0.31 0.31 0.31 0.31 0.32 0.35"}, "peaks_in_eV_(and_Mb)": {"r²SCAN, whole hole": "536.1 (1.29), 543.5 (0.39)", "r²SCAN, half a hole": "537.3 (1.33)", "LAK, whole hole": "536.0 (1.28), 543.5 (0.38)"}, "edge_eV": {"r²SCAN, whole hole": 532.76, "r²SCAN, half a hole": 532.79, "LAK, whole hole": 532.72}, "mean_energy_eV": {"r²SCAN, whole hole": 538.63, "r²SCAN, half a hole": 539.08, "LAK, whole hole": 538.58}}, {"O": "atom 124", "neighbours_(and_how_many_O_each_metal_has)": "In at 2.07 Å (5 O), In at 2.12 Å (6 O), In at 2.14 Å (6 O)", "initial-state_shift_in_r²SCAN_eV": -0.45, "cross-section_in_Mb_at_every_0.5_eV_from_528_eV": {"r²SCAN, whole hole": "0.00 0.00 0.00 0.01 0.03 0.08 0.18 0.37 0.65 0.93 1.02 0.82 0.67 0.66 0.63 0.62 0.62 0.58 0.56 0.55 0.56 0.60 0.60 0.56 0.54 0.54 0.55 0.52 0.48 0.43 0.37 0.38 0.41 0.38 0.33 0.32 0.31 0.29 0.30 0.33 0.36"}, "peaks_in_eV_(and_Mb)": {"r²SCAN, whole hole": "532.9 (1.03), 538.7 (0.61), 544.0 (0.41)", "r²SCAN, half a hole": "532.9 (1.04), 538.4 (0.71), 540.8 (0.72)", "LAK, whole hole": "532.8 (1.00), 538.6 (0.57), 541.1 (0.53), 544.0 (0.42)"}, "edge_eV": {"r²SCAN, whole hole": 531.22, "r²SCAN, half a hole": 531.05, "LAK, whole hole": 531.16}, "mean_energy_eV": {"r²SCAN, whole hole": 538.23, "r²SCAN, half a hole": 538.33, "LAK, whole hole": 538.21}}, {"O": "atom 107", "neighbours_(and_how_many_O_each_metal_has)": "Ga at 1.82 Å (4 O), Ga at 1.83 Å (4 O), In at 2.20 Å (6 O)", "initial-state_shift_in_r²SCAN_eV": -0.41, "cross-section_in_Mb_at_every_0.5_eV_from_528_eV": {"r²SCAN, whole hole": "0.00 0.00 0.00 0.00 0.00 0.01 0.03 0.07 0.17 0.26 0.41 0.59 0.86 1.14 1.06 0.82 0.70 0.73 0.85 0.83 0.74 0.68 0.68 0.68 0.66 0.65 0.61 0.53 0.47 0.47 0.44 0.42 0.44 0.40 0.37 0.37 0.39 0.41 0.37 0.32 0.32"}, "peaks_in_eV_(and_Mb)": {"r²SCAN, whole hole": "534.6 (1.16), 537.2 (0.86), 546.5 (0.41)", "r²SCAN, half a hole": "534.9 (1.10), 537.4 (0.93), 539.4 (0.87)", "LAK, whole hole": "534.6 (1.13), 537.1 (0.80), 546.4 (0.40)"}, "edge_eV": {"r²SCAN, whole hole": 532.43, "r²SCAN, half a hole": 532.6, "LAK, whole hole": 532.38}, "mean_energy_eV": {"r²SCAN, whole hole": 538.96, "r²SCAN, half a hole": 539.38, "LAK, whole hole": 538.93}}, {"O": "atom 96", "neighbours_(and_how_many_O_each_metal_has)": "In at 2.10 Å (5 O), Zn at 2.13 Å (4 O), In at 2.13 Å (6 O), In at 2.17 Å (5 O)", "initial-state_shift_in_r²SCAN_eV": 0.14, "cross-section_in_Mb_at_every_0.5_eV_from_528_eV": {"r²SCAN, whole hole": "0.00 0.00 0.00 0.00 0.01 0.03 0.09 0.21 0.40 0.61 0.80 0.93 0.98 0.93 0.75 0.64 0.66 0.63 0.61 0.64 0.70 0.78 0.76 0.62 0.48 0.42 0.40 0.38 0.40 0.45 0.47 0.44 0.42 0.40 0.38 0.38 0.36 0.35 0.34 0.32 0.35"}, "peaks_in_eV_(and_Mb)": {"r²SCAN, whole hole": "534.0 (0.98), 538.7 (0.79), 542.8 (0.47)", "r²SCAN, half a hole": "534.1 (1.00), 538.7 (1.02), 542.6 (0.55)", "LAK, whole hole": "534.0 (0.99), 538.7 (0.75), 542.9 (0.46)"}, "edge_eV": {"r²SCAN, whole hole": 531.62, "r²SCAN, half a hole": 531.41, "LAK, whole hole": 531.6}, "mean_energy_eV": {"r²SCAN, whole hole": 538.49, "r²SCAN, half a hole": 538.64, "LAK, whole hole": 538.47}}, {"O": "atom 121", "neighbours_(and_how_many_O_each_metal_has)": "Ga at 1.83 Å (4 O), In at 2.19 Å (6 O), In at 2.24 Å (6 O), Zn at 2.33 Å (5 O)", "initial-state_shift_in_r²SCAN_eV": 0.19, "cross-section_in_Mb_at_every_0.5_eV_from_528_eV": {"r²SCAN, whole hole": "0.00 0.00 0.00 0.00 0.00 0.01 0.03 0.09 0.20 0.39 0.64 0.92 1.16 1.17 0.91 0.83 0.82 0.84 0.87 0.82 0.77 0.78 0.73 0.60 0.52 0.48 0.44 0.41 0.37 0.31 0.29 0.29 0.27 0.25 0.24 0.25 0.27 0.29 0.32 0.32 0.32"}, "peaks_in_eV_(and_Mb)": {"r²SCAN, whole hole": "534.2 (1.22), 536.9 (0.87)", "r²SCAN, half a hole": "534.3 (1.13), 538.4 (1.04)", "LAK, whole hole": "534.2 (1.19), 536.9 (0.84)"}, "edge_eV": {"r²SCAN, whole hole": 532.14, "r²SCAN, half a hole": 532.14, "LAK, whole hole": 532.13}, "mean_energy_eV": {"r²SCAN, whole hole": 538.15, "r²SCAN, half a hole": 538.44, "LAK, whole hole": 538.14}}, {"O": "atom 139", "neighbours_(and_how_many_O_each_metal_has)": "Ga at 1.86 Å (4 O), Ga at 1.87 Å (4 O), In at 2.18 Å (6 O)", "initial-state_shift_in_r²SCAN_eV": 0.18, "cross-section_in_Mb_at_every_0.5_eV_from_528_eV": {"r²SCAN, whole hole": "0.00 0.00 0.00 0.00 0.00 0.00 0.02 0.05 0.13 0.27 0.52 0.83 0.93 1.00 1.01 0.88 0.71 0.60 0.65 0.85 1.05 1.07 0.93 0.77 0.63 0.49 0.42 0.40 0.38 0.37 0.36 0.35 0.36 0.39 0.38 0.34 0.32 0.33 0.31 0.30 0.31"}, "peaks_in_eV_(and_Mb)": {"r²SCAN, whole hole": "534.8 (1.03), 538.3 (1.08), 544.6 (0.39)", "r²SCAN, half a hole": "534.7 (1.00), 538.6 (1.32), 544.2 (0.50)", "LAK, whole hole": "534.7 (0.99), 538.2 (1.02), 544.5 (0.38)"}, "edge_eV": {"r²SCAN, whole hole": 532.45, "r²SCAN, half a hole": 532.4, "LAK, whole hole": 532.38}, "mean_energy_eV": {"r²SCAN, whole hole": 538.66, "r²SCAN, half a hole": 539.06, "LAK, whole hole": 538.62}}, {"O": "atom 104", "neighbours_(and_how_many_O_each_metal_has)": "Ga at 1.85 Å (4 O), Zn at 1.91 Å (4 O), In at 2.14 Å (5 O)", "initial-state_shift_in_r²SCAN_eV": -0.29, "cross-section_in_Mb_at_every_0.5_eV_from_528_eV": {"r²SCAN, whole hole": "0.00 0.00 0.00 0.00 0.00 0.01 0.04 0.10 0.20 0.37 0.58 0.83 0.96 0.96 0.92 0.86 0.79 0.74 0.77 0.78 0.79 0.79 0.71 0.61 0.58 0.61 0.55 0.42 0.39 0.40 0.39 0.38 0.36 0.33 0.30 0.27 0.25 0.27 0.30 0.35 0.39"}, "peaks_in_eV_(and_Mb)": {"r²SCAN, whole hole": "534.2 (0.97), 538.3 (0.79), 540.5 (0.61)", "r²SCAN, half a hole": "534.3 (0.94), 538.7 (0.96), 540.2 (0.88)", "LAK, whole hole": "534.0 (0.96), 537.3 (0.75), 540.5 (0.61)"}, "edge_eV": {"r²SCAN, whole hole": 532.16, "r²SCAN, half a hole": 532.07, "LAK, whole hole": 532.08}, "mean_energy_eV": {"r²SCAN, whole hole": 538.51, "r²SCAN, half a hole": 538.84, "LAK, whole hole": 538.47}}, {"O": "atom 142", "neighbours_(and_how_many_O_each_metal_has)": "Ga at 1.84 Å (4 O), Ga at 1.84 Å (4 O), In at 2.20 Å (6 O)", "initial-state_shift_in_r²SCAN_eV": 0.2, "cross-section_in_Mb_at_every_0.5_eV_from_528_eV": {"r²SCAN, whole hole": "0.00 0.00 0.00 0.00 0.00 0.00 0.01 0.03 0.08 0.19 0.36 0.61 0.86 1.00 1.19 1.25 1.08 0.93 0.91 0.95 0.92 0.82 0.69 0.60 0.51 0.41 0.36 0.36 0.38 0.37 0.31 0.25 0.24 0.28 0.32 0.35 0.35 0.32 0.30 0.29 0.29"}, "peaks_in_eV_(and_Mb)": {"r²SCAN, whole hole": "535.3 (1.26), 537.6 (0.95), 545.7 (0.35)", "r²SCAN, half a hole": "535.6 (1.18), 537.6 (1.28), 545.3 (0.41)", "LAK, whole hole": "535.3 (1.22), 537.6 (0.94), 545.7 (0.34)"}, "edge_eV": {"r²SCAN, whole hole": 532.71, "r²SCAN, half a hole": 532.83, "LAK, whole hole": 532.64}, "mean_energy_eV": {"r²SCAN, whole hole": 538.46, "r²SCAN, half a hole": 538.87, "LAK, whole hole": 538.42}}], "mean_spectrum_of_those_atoms": {"cross-section_in_Mb_at_every_0.5_eV_from_528_eV": {"r²SCAN, whole hole": "0.00 0.00 0.00 0.00 0.00 0.02 0.05 0.12 0.24 0.40 0.59 0.76 0.90 0.98 0.93 0.88 0.83 0.78 0.78 0.80 0.81 0.78 0.72 0.63 0.56 0.51 0.46 0.42 0.40 0.39 0.38 0.36 0.36 0.35 0.33 0.32 0.32 0.32 0.32 0.32 0.34", "r²SCAN, half a hole": "0.00 0.00 0.00 0.00 0.01 0.04 0.08 0.16 0.25 0.39 0.53 0.66 0.81 0.91 0.92 0.93 0.91 0.89 0.92 0.96 0.99 1.00 0.96 0.87 0.77 0.69 0.61 0.56 0.52 0.49 0.46 0.45 0.44 0.42 0.39 0.38 0.38 0.37 0.36 0.37 0.38", "LAK, whole hole": "0.00 0.00 0.00 0.00 0.01 0.02 0.06 0.13 0.25 0.41 0.60 0.77 0.90 0.95 0.91 0.86 0.81 0.76 0.76 0.77 0.77 0.74 0.68 0.60 0.53 0.49 0.45 0.41 0.39 0.39 0.37 0.36 0.36 0.34 0.33 0.31 0.31 0.32 0.31 0.32 0.33"}, "peaks_in_eV_(and_Mb)": {"r²SCAN, whole hole": "534.5 (0.98)", "r²SCAN, half a hole": "535.6 (0.93), 538.4 (1.00)", "LAK, whole hole": "534.5 (0.95)"}, "edge_eV": {"r²SCAN, whole hole": 532.05, "r²SCAN, half a hole": 531.99, "LAK, whole hole": 532.01}, "mean_energy_eV": {"r²SCAN, whole hole": 538.51, "r²SCAN, half a hole": 538.83, "LAK, whole hole": 538.48}}, "run_times": ["r²SCAN ground state, with core levels and field gradients, in VASP (168 atoms): 706 s on 16 vCPUs (AMD EPYC).", "r²SCAN single point with a core hole, and its absorption at that density, in VASP, 8 runs (168 atoms): 1,816 to 2,995 s each on 16 vCPUs (AMD EPYC, Intel Xeon).", "r²SCAN single point with half a core hole, and its absorption at that density, in VASP, 8 runs (168 atoms): 1,949 to 2,682 s each on 16 vCPUs (AMD EPYC, Intel Xeon).", "LAK single point with a core hole, and its absorption at that density, in VASP, 8 runs (168 atoms): 1,493 to 2,747 s each on 16 vCPUs (AMD EPYC, Intel Xeon).", "LAK ground state, with core levels and field gradients, in VASP (168 atoms): 502 s on 16 vCPUs (Intel Xeon)."]}